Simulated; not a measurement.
{"formula": "Zr2AuC", "space_group": "Cmcm", "property": "orbital make-up of the electronic states", "method": {"name": "r²SCAN, with Löwdin's projections of the states", "program": "our DFT code", "known_error": "In our tests on 61 crystals, our DFT code and VASP agreed within 0.05 eV on a centre and 1 point on a share nine times in ten, but another choice of orbitals often changes a share by 10 to 60% of itself, and typically moves a centre by 0.1 eV, or by 0.3 for an early metal's d and 0.7 for a metal's p."}, "notes": ["Our DFT code projects the states on free atoms' orbitals, made orthogonal by Löwdin's method, and our own script averages over energy, so counts and shares are approximate.", "A shell's centre is the mean energy of the middle 80% of its filled states, over all its element's atoms, and its marks are the means around their 10% and 90% points. Its count includes its share of the bonds, so a formally empty shell has one too.", "Energies are from the Fermi level, and states are counted down to −12 eV, or −17 for Zr 4d and C 2p. A shell may have gaps between its marks, so its centre is a mean and needn't be a level. Weight in a distant band can pull a mark far out, and the centre too.", "Densities of states are of both spins, and are converged to about 5%, except beside narrow peaks and in dips. Those at the Fermi level are averaged over about 0.1 eV, so beside a steep edge they take in its tail.", "The rest of the states lies in shells that aren't named, such as most elements' outer s, or in no orbital, as between the atoms. Most metals' empty p shells aren't projected on, so their neighbours' counts and shares take in part of that weight.", "These states are calculated without spin–orbit coupling, which would split Au 5d."], "values": {"filled_shells": {"Zr 4d": {"electrons_per_atom": 2.9, "centre_eV": -2.56, "lower_mark_eV": null, "upper_mark_eV": -0.3}, "Au 5d": {"electrons_per_atom": 9.6, "centre_eV": -4.85, "lower_mark_eV": -6.0, "upper_mark_eV": -3.4}, "C 2p": {"electrons_per_atom": 3.3, "centre_eV": -3.06, "lower_mark_eV": -4.5, "upper_mark_eV": -2.0}}, "states_at_the_fermi_level_per_eV_per_atom": 0.61, "mean_states_per_eV_per_atom_in_ranges_from_the_fermi_level": {"−1.5 to 0 eV": 0.5, "−0.3 to 0 eV": 0.58, "0 to 0.3 eV": 0.51, "0 to 1.5 eV": 0.45}, "shares_at_the_fermi_level_percent": {"Zr 4d": 72, "C 2p": 5, "Au 5d": 4, "the rest": 19}, "states_at_the_fermi_level_per_eV_per_atom_of_its_element": {"Zr 4d": 0.88, "Au 5d": 0.091, "C 2p": 0.13}}, "structure": {"cell": {"a": 3.277, "b": 17.309, "c": 4.698}, "sites": [["Zr", "4c", 0, 0.1034, 0.25], ["Zr", "4c", 0, 0.2891, 0.25], ["Au", "4c", 0, 0.4555, 0.25], ["C", "4c", 0, 0.6962, 0.25]], "relaxed_in": "r²SCAN", "starting_structure": "a calculated one from the Open Quantum Materials Database"}, "ground_state": {"method": "r²SCAN", "program": "our DFT code", "energy_above_hull_meV_per_atom": 0, "magnetic_order": "none"}, "notes_on_the_results": {"notes": ["Part of Zr 4d lies far down, among the s bands, which pull its lower mark down to −7.2 eV, so that isn't given as a value.", "Within 1.5 eV of the Fermi level the density of states, per eV and atom and averaged over about 0.1 eV, is highest (0.81) at −0.45 eV. It stays above half of that from −0.97 to +0.33 eV. Within 1.5 eV of the Fermi level it is lowest (0.099) at −1.40 eV."]}, "run_times": {"this_property": ["Our DFT code, r²SCAN single point with density of states (8 atoms, 968 k-points, 5,600-point k-mesh for the density of states): 33 s on 16 vCPUs (AMD EPYC)."]}}